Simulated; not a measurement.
{"compound": "Ti2(C3H9NSi)2(C5H4Me)2Cl2", "formula": "C18H32Cl2N2Si2Ti2", "g_per_mol": 499.3, "ligands_with_charges_guessed_from_their_bond_lengths": {"C3H9NSi": "C[Si](C)(C)[N-2], bound by 1 N to 2 metal atoms", "C5H4Me": "Cc1cc[cH-]c1, bound by 5 C", "Cl": "[Cl-], bound by 1 Cl"}, "crystal": "The start is a measured structure (at 203 K, Guangcai Bai et al., 2001, doi:10.1021/ic010007x; COD 4319645). As it's used here, it's in P-42_1c and is made of molecules, with 4 C18H32Cl2N2Si2Ti2 in a primitive cell.", "method": "Plane-wave PAW DFT in VASP 6.6.1, at 520 eV, without spin–orbit coupling. rev-vdW-DF2 relaxed the crystal, with its cell and in its starting symmetry unless a mode at Γ proved clearly unstable, and the free molecule. r²SCAN-D4, r²SCAN+rVV10 and, in all but the dearest crystals, PBE0-D4 are single points on those structures. The compound is taken to stay this crystal and to evaporate whole: melting, other crystal forms, the loss of a ligand and decomposition weren't calculated, so a value doesn't show that it can be sublimed. Each molecule is in a cube that keeps it over 9 Å from its images, with a dipole correction. The crystal's k-mesh is 2×2×2 for its energies, in a primitive cell of 13.4×13.4×13.5 Å, and repeats over at least 10.5 Å for its relaxation. PBE0's exact exchange is cut off at 7 Å in both phases. No other size of molecule was tried in the vapour. Its vibrations weren't calculated, so it has no vapour pressure, and the crystal's stability is untested.", "known_errors": ["In a check against measurements, rev-vdW-DF2 met our marks for enthalpies and temperatures, but missed our mark for changes between like compounds. They're mostly halides, carbonyls, cyclopentadienyls and β-diketonates, with no amide or alkoxide. Some vibrations, single points and gases' shapes were redone after its first scores.", "On 69 measured crystals the enthalpy's mean error was 13% in rev-vdW-DF2, 13% in r²SCAN-D4, 19% in r²SCAN+rVV10 and 11% in PBE0-D4, with biases of +8%, +3%, +17% and +3%. Part of that is the measurements', as two of one compound differ by 13% on average, in the 39 that have several. In rev-vdW-DF2 the change between 92 like pairs was off by 14 kJ/mol (81% of its mean size), with the right sign in 40 of the 53 changes of 10 kJ/mol or more.", "On 29, the kelvins at which a measured pressure is reached were off by 8%, 12%, 8% and 12%, in that order of methods, and the pressures by a mean 1.0, 1.6, 1.0 and 1.7 powers of ten. For the 16 metal-organics, hypothetical packings included, log10 of the calculated pressure over the measured one averaged +1.2, +1.9, +0.1 and +2.4, and 9 M(acac)3's entropies of sublimation were 12 to 20% too high, which r²SCAN+rVV10's high enthalpies offset.", "Hypothetical packings were off by 24% in 25 enthalpies and 15% in 6 temperatures, in rev-vdW-DF2. The worst temperature, ZrBr4's, was off by -44%.", "A second DFT program, our DFT code, repeated 44 early crystals' static energies on the same structures. It differed by a mean 1.5% in r²SCAN+rVV10, but was always lower in rev-vdW-DF2: by 4 to 7% for compounds with carbon, and by up to 18% for halides.", "In small crystals, 680 eV (six tested) or finer grids (five) moved the static energies by 0.6% at most. Another 3 Å on the least vacuum and the mesh's least repeat (eleven) moved them by up to 0.3%, or 2% in SbI3. A larger cell for the vibrations moved six crystals' entropies by up to 1.6%, and their lowest optical modes by up to 7%, but in 39 whose first cell had forces of over 0.04 eV/Å it moved the entropy by up to 6%, and in 17 of those a low mode by 10 to 58%. ", "For a random 30 early molecules of over 35 atoms, a longer search of the gas's shapes, from another seed, gained at most 0.6 kJ/mol (0.3% of the static energy). "], "spin": {"net_unpaired_electrons": "0", "about": "The lowest that was found in r²SCAN, for the molecule in its starting shape. It's held in both phases, with the crystal's molecules parallel. The others may differ in a metal's own spin, and so needn't be a ladder of couplings. The monomer's spin was chosen separately.", "others_in_kJ_per_mol_above_it": {"2": 200, "4": 524, "6": 929}}, "sublimation": [{"change": "Ti2(C3H9NSi)2(C5H4Me)2Cl2, crystal → Ti2(C3H9NSi)2(C5H4Me)2Cl2, gas", "static_energy_kJ_per_mol": {"rev-vdW-DF2": 146.1, "r²SCAN-D4": 126.7, "r²SCAN+rVV10": 147.4, "PBE0-D4": 126.4, "range": "21.0 kJ/mol, 15% of their mean size"}, "enthalpy_at_298_K_kJ_per_mol_guessed_as_2RT_less": {"rev-vdW-DF2": 141.2, "r²SCAN-D4": 121.7, "r²SCAN+rVV10": 142.4, "PBE0-D4": 121.4, "range": "21.0 kJ/mol, 16% of their mean size"}}, {"change": "1/2 Ti2(C3H9NSi)2(C5H4Me)2Cl2, crystal → TiC9ClH16NSi (the monomer), gas", "static_energy_kJ_per_mol": {"rev-vdW-DF2": 271.0, "r²SCAN-D4": 267.1, "r²SCAN+rVV10": 282.3, "PBE0-D4": 265.3, "range": "17.0 kJ/mol, 6% of their mean size"}, "enthalpy_at_298_K_kJ_per_mol_guessed_as_2RT_less": {"rev-vdW-DF2": 266.0, "r²SCAN-D4": 262.1, "r²SCAN+rVV10": 277.3, "PBE0-D4": 260.3, "range": "17.0 kJ/mol, 6% of their mean size"}}], "parts_of_the_first_static_energy_kJ_per_mol": {"parting_the_rigid_molecules_in_rev-vdW-DF2": 158.6, "their_relaxing_in_the_gas_in_rev-vdW-DF2": -12.4, "the_D4_term_of_r²SCAN-D4": 85.3, "the_D4_term_of_PBE0-D4": 135.4}, "in_rev-vdW-DF2": {"mean_bonds_Å": {"measured": {"Ti–Cl": 2.283, "Ti–N": 1.897, "Ti–C": 2.384, "Ti to Ti (bridged, and perhaps no bond)": 2.776}, "relaxed_crystal": {"Ti–Cl": 2.291, "Ti–N": 1.905, "Ti–C": 2.401, "Ti to Ti (bridged, and perhaps no bond)": 2.783}, "gas": {"Ti–Cl": 2.27, "Ti–N": 1.905, "Ti–C": 2.41, "Ti to Ti (bridged, and perhaps no bond)": 2.792}}, "crystal": {"density_g_per_cm3": 1.374, "short_contacts_between_molecules_Å": {"C···H": 2.75, "H···H": 2.2, "Cl···H": 2.84}, "space_group": "P-42_1c", "hall_symbol": "P -4 2n", "cell_Å_and_degrees": [13.366, 13.366, 13.512, 90.0, 90.0, 90.0], "fractional_sites": "Ti 0.4793 0.1020 0.1121; Cl 0.4745 0.1578 0.2723; Si 0.7234 0.0484 0.1218; N 0.5954 0.0193 0.1081; C 0.5195 0.3633 0.1323; C 0.7855 0.0661 0.9979; C 0.7380 0.1664 0.1964; C 0.7877 0.9446 0.1906; C 0.4841 0.1559 0.9468; C 0.3843 0.1696 0.9806; C 0.5459 0.2245 0.9993; C 0.3856 0.2451 0.0545; C 0.4854 0.2809 0.0653; H 0.5648 0.4182 0.0909; H 0.5657 0.3353 0.1937; H 0.4549 0.4026 0.1647; H 0.8637 0.0901 0.0097; H 0.7872 0.9971 0.9534; H 0.7482 0.1235 0.9524; H 0.7000 0.1590 0.2685; H 0.7069 0.2328 0.1591; H 0.8181 0.1815 0.2098; H 0.7818 0.8721 0.1524; H 0.7564 0.9357 0.2656; H 0.8681 0.9623 0.1977; H 0.5088 0.1018 0.8916; H 0.3194 0.1280 0.9548; H 0.6265 0.2322 0.9914; H 0.3224 0.2702 0.0990"}, "gas": {"Ti2(C3H9NSi)2(C5H4Me)2Cl2": {"search": "The learned potential OrbMol-v2 relaxed 32 shaken starts, with any groups turned, and no other isomer tried. DFT relaxed the shape that it has in the crystal's start, and the potential's lowest. They ended within 0.3 kJ/mol. One ring was then turned halfway to its next atom and it was relaxed again, which lowered it by 1.6 kJ/mol.", "ligand_atoms_at_bonding_distance": "Ti has 5 C and 1 Cl and 2 N (×2)", "dipole_D": 4.04, "structure_Å": "Ti -0.518 0.854 0.994; Ti 0.581 -0.837 -0.938; Cl 0.617 2.816 1.166; Cl 2.379 0.079 -1.974; Si -1.667 1.326 -2.137; Si 1.988 -1.098 2.092; N -0.755 0.518 -0.866; N 0.799 -0.520 0.928; C -2.518 3.386 2.451; C 2.090 -2.872 -3.430; C -3.247 0.362 -2.493; C -2.096 3.077 -1.605; C -0.624 1.433 -3.696; C 1.516 -2.814 2.715; C 3.672 -1.170 1.268; C 2.078 0.076 3.558; C -2.456 -0.300 1.694; C -1.588 -0.237 2.816; C -0.212 -3.013 -0.458; C -1.073 -2.455 -1.438; C -2.894 1.023 1.410; C -1.478 1.123 3.203; C 1.063 -3.203 -1.059; C -0.325 -2.304 -2.638; C -2.298 1.911 2.343; C 0.996 -2.780 -2.415; H -3.276 3.603 3.222; H -2.874 3.813 1.502; H -1.590 3.906 2.730; H 2.038 -3.839 -3.956; H 3.080 -2.793 -2.960; H 2.011 -2.071 -4.179; H -3.885 0.929 -3.191; H -3.035 -0.613 -2.958; H -3.834 0.180 -1.579; H -1.194 3.615 -1.273; H -2.826 3.103 -0.782; H -2.531 3.628 -2.455; H -0.342 0.443 -4.085; H 0.307 1.987 -3.502; H -1.183 1.962 -4.485; H 2.208 -3.115 3.519; H 0.497 -2.842 3.132; H 1.579 -3.577 1.924; H 3.960 -0.180 0.883; H 3.688 -1.869 0.416; H 4.437 -1.496 1.992; H 1.166 0.045 4.174; H 2.232 1.114 3.226; H 2.925 -0.206 4.206; H -2.724 -1.197 1.138; H -1.075 -1.080 3.273; H -0.474 -3.229 0.574; H -2.111 -2.169 -1.291; H -3.566 1.311 0.604; H -0.852 1.517 4.001; H 1.953 -3.594 -0.567; H -0.693 -1.885 -3.574"}, "TiC9ClH16NSi (the monomer)": {"search": "The learned potential OrbMol-v2 relaxed 40 shaken starts, with its groups turned and its ligands swung about the metal. DFT relaxed the shape that it has in the crystal's start, and the potential's lowest. They ended within 0.3 kJ/mol. One ring was then turned halfway to its next atom and it was relaxed again, which gained under 0.3 kJ/mol, if anything. A longer search with the potential, from another seed, then proposed a form. DFT relaxed that, which gained under 0.3 kJ/mol, if anything.", "net_unpaired_electrons": 0, "ligand_atoms_at_bonding_distance": "Ti has 5 C and 1 Cl and 1 N", "dipole_D": 3.2, "structure_Å": "Ti 0.589 -0.225 0.126; Cl 2.694 -0.205 -0.727; Si -1.933 1.419 -1.520; N -0.542 0.647 -0.815; C 2.699 -2.046 2.290; C -1.452 3.132 -2.128; C -2.546 0.375 -2.960; C -3.294 1.568 -0.225; C -0.655 -0.322 2.108; C -0.923 -1.503 1.376; C 0.718 -0.360 2.501; C 0.285 -2.264 1.322; C 1.298 -1.580 2.052; H 2.754 -2.648 3.212; H 3.389 -1.198 2.399; H 3.061 -2.668 1.459; H -2.311 3.644 -2.591; H -1.090 3.758 -1.298; H -0.648 3.068 -2.877; H -2.841 -0.631 -2.622; H -1.760 0.259 -3.722; H -3.422 0.840 -3.441; H -2.963 2.178 0.631; H -3.590 0.578 0.159; H -4.194 2.045 -0.648; H -1.360 0.481 2.305; H -1.871 -1.767 0.914; H 1.242 0.412 3.066; H 0.415 -3.221 0.816"}}}, "run_times": ["r²SCAN single point on a molecule, to choose its spin, in VASP, 7 runs (29 to 58 atoms): 71 to 272 s each on 16 vCPUs (AMD EPYC, Intel Xeon).", "rev-vdW-DF2 relaxation of a crystal and its cell in VASP (232 atoms): 2,209 s on 32 vCPUs (AMD EPYC).", "single points on a crystal, up to r²SCAN+rVV10, in VASP (232 atoms): 788 s on 32 vCPUs (AMD EPYC).", "single points on a crystal, up to PBE0, in VASP (232 atoms): 13,305 s on 32 vCPUs (AMD EPYC).", "rev-vdW-DF2 single point on a molecule in its crystal's shape, in VASP (58 atoms): 221 s on 16 vCPUs (AMD EPYC).", "a search of a molecule's shapes, with the learned potential OrbMol-v2, 3 runs (29 to 58 atoms): 93 to 339 s each on 8 vCPUs (AMD EPYC, Intel Xeon).", "rev-vdW-DF2 relaxation of a molecule in VASP, 7 runs (29 to 58 atoms): 398 to 2,150 s each on 16 vCPUs (AMD EPYC, Intel Xeon).", "single points on a molecule, up to r²SCAN+rVV10, in VASP, 2 runs (29 to 58 atoms): 282 to 762 s each on 16 vCPUs (AMD EPYC).", "single points on a molecule, up to PBE0, in VASP, 2 runs (29 to 58 atoms): 211 to 993 s each on 16 vCPUs (AMD EPYC)."]}